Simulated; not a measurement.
{"title": "A matched pair for the selective deposition of Ru: RuO₄, with no inhibitor, on Cl-covered Cu and on SiO₂", "precursor": "RuO₄ [ruthenium tetroxide]", "co-reactant": "H₂ [hydrogen]", "series": ["Selective deposition: RuO₄ [ruthenium tetroxide], with no inhibitor, on two surfaces. The first is each member in turn, and the second is amorphous SiO₂ with 4.1 OH per nm²", "Selective deposition: each precursor, with no inhibitor, on two surfaces. The first is Cu(100), with half a layer of Cl in fourfold hollows (c(2×2)), and the second is amorphous SiO₂ with 4.1 OH per nm²"], "method": "Plane-wave PAW DFT, on periodic slabs. Learned potentials quenched any glass and proposed the poses and paths, and r²SCAN+rVV10 refined the lowest, so it gives the structures, bond lengths and charges. The other functionals' energies are single points on those structures, with hybrids only where the slab has a gap. A lower pose or path may exist, and only a few sorts of first reaction were searched.", "known_errors": "Such calculations failed our test of whether they predict a measured selectivity. A kinetic rule, which we fixed beforehand, turned their energies into a call of growth on one surface, on the other, or with no selectivity. It was right for 22 of 50 published cases (44%), where always saying “no selectivity” is right for 25. Of the 25 selective cases it got 6 and had 3 backwards, and it called 9 of the other 25 selective. Where all the functionals agreed it was right for 19 of 38. On 24 further cases it got 11, as does that same guess. This tests the slabs, the energies and that rule together, and says nothing of any one energy's accuracy. The simpler comparisons of rates that are given here weren't tested themselves, and neither they nor the methods' agreement should be read as a forecast of whether or where a film grows. Each surface is one small, ideal patch, which is taken to stay as it is. A rate is that of the most reactive site that was found, however scarce, so a face with few such sites can seem as reactive as one with many. Steps, grain boundaries, dirt, later reactions, the precursor's decomposition in the gas and the growth of nuclei are left out, so a ratio of first steps' rates isn't a film's selectivity. This method's transition states missed our check against measurements: r²SCAN+rVV10 put 18 of 19, mostly of small molecules on silicon and metals, lower against the gas than experiments do, and was off by 0.38 eV on average (76% of their mean size, or 3.7 decades in a rate at 250 °C), and rev-vdW-DF2 by 0.30 eV (59%). A second check judged r²SCAN+rVV10's mean errors by pass marks that we fixed beforehand. Its measurements are mostly of small molecules, and its desorptions mostly of weakly bound ones, near 200 K. The 55 free-energy barriers to desorption from metals were 22% off, mostly too high, which passes, but is no better than guessing one value for all (rev-vdW-DF2 was 30% off, mostly too low, and misses). Without Au and Ag r²SCAN+rVV10's error is 32%, which would miss. The 31 on bare oxides and graphite were 18% off, which passes (rev-vdW-DF2 was 29% off, and misses). The 20 prefactors of desorption were 1.5 decades off, mostly too high, which only just passes, but is no better than guessing one value for all. The 16 free-energy barriers to a first reaction on metals were 26% off, mostly too low, which misses (rev-vdW-DF2 was 26% off, mostly too low, and misses). The 14 free-energy barriers to a layer's decomposition on metals were 51% off, mostly too high, which misses, and is no better than guessing one value for all (rev-vdW-DF2 was 50% off, and misses). The worst was four times too high, in a perfect layer that left its fragments no free site, and 3 more layers gave no value. The 10 chances that a precursor reacts at a collision were 4.2 decades off, too high in 8, which misses, and is no better than guessing one value for all (rev-vdW-DF2 was 4.0 decades off, too high in 8, and misses). About half of those references are our estimates from the dose that saturates a face, whereas the calculation is for its best site. The 12 chances that H₂ or CH₄ reacts at a collision with a metal were 1.6 decades off, too high in 12, which passes (rev-vdW-DF2 was 1.0 decades off, too high in 10, and passes). The 43 full layers' densities were 27% off, which misses. On metals the outcome was right for 42 of 43 molecules that react on heating, and 18 of 27 that leave whole, which misses. Another 5 of its slowest cases hadn't ended. No rate was checked for a precursor of Mo, Ru or Hf, on a native oxide, or for any precursor on a layer. The SiO₂ slab isn't in its lowest form. The values here count from the slab as it was prepared, unless they say otherwise.", "definitions": "Energies are electronic ones, in eV, with no zero-point term. A binding energy, a top and a reaction energy count from the surface and the molecule apart, and are negative where they lie lower. A reaction's top is its highest saddle, or what stands in for one, and its products may lie higher still. Its barrier is that top above the whole molecule's bound state, as it's given. No barrier was searched between that state and the gas or a path's start, so the desorption barrier is taken as the binding's size. A reaction's values are those of the site where its path was followed, and its product may lie lower at another. A table of the fastest reaction's rates takes each method's own fastest at each temperature. A star marks what is bound to the surface, and ·H a molecule or ligand that has taken up a hydrogen.", "rates": {"about": "Rates are by transition-state theory, from each named method's energies on r²SCAN+rVV10's structures, with a value for each temperature. The spread is the range of the methods' logarithms. rev-vdW-DF2 and optB88-vdW are close kin, so their agreement shows little. Gases are ideal, with their translation, rigid rotation, symmetry number and spin. Calculated vibrations are r²SCAN+rVV10's harmonic ones, of the whole molecule and of the surface's light atoms that it engages. A small imaginary one counts as real, and any under 50 cm⁻¹ is raised to that. Estimated vibrations come from a rule of ours, which turns a gas's rigid motions into soft vibrations and is fitted to calculated ones, so their prefactors are only typical ones. On 919 calculated states, most of them outside that fit, it misses the free energy's thermal part by 12% on average (about 13-fold in a rate at 280 °C), and by far more with bulky ligands, so it's shifted to match a like calculated state where there is one. Every site is taken to cover 0.2 nm², to match the calculated one, to ignore its neighbours and to trap each molecule that strikes it while it's empty. Desorption follows from that by detailed balance. “At once” marks a constant over kT/h, about 10¹³ s⁻¹, where this theory fails and no spread is given. A reaction's rate is how fast an unreacted site is converted for good, if that were its only reaction. A product can fall back until its by-product leaves, or until a further step uses it up, which is assumed to take a second. Only the time that a site spends unreacted is counted, so a rate can exceed that step's. An H atom that splits off an arriving molecule on a metal is assumed not to return. The rate includes the wait for a molecule, so it can't exceed the collisions, and methods that all reach that limit may still differ on the barrier. Tunnelling, other conformers and a weakly bound molecule's free gliding are left out, so the spread isn't the whole error. These are single steps on an ideal face, and not rates of growth.", "celsius": [150, 250, 350], "pressures_Pa": {"precursor": 10, "co-reactant": 100}}, "surfaces": {"Cl-covered Cu": {"is": "Cu(100), with half a layer of Cl in fourfold hollows (c(2×2))", "work_function_eV": {"r²SCAN+rVV10": 5.36}}, "SiO₂": {"is": "amorphous SiO₂ with 4.1 OH per nm²", "note": "This is one patch of 1.5 nm² of one glass, whose sites differ from each other and from other patches'. It has strained small rings, and hollows about 5 Å deep.", "slab's_band_edges_from_the_vacuum_eV": {"r²SCAN+rVV10": {"highest_filled": -8.15, "lowest_empty": -1.93}, "HSE06-D3(BJ)": {"highest_filled": -9.09, "lowest_empty": -1.75}}}}, "precursor_on_the_clean_surfaces": {"Cl-covered Cu": {"cell": "1.01 nm², 72 atoms before the gas, 4×4 k-points and 540 eV", "whole_molecule": {"held_by": "no bond or hydrogen bond, going by distances", "shortest_distances_Å": {"its Ru to the face's Cl": 3.51}, "bader_charge_of_the_bound_molecule_e": -0.14, "binding_energy_eV": {"r²SCAN+rVV10": -0.36, "rev-vdW-DF2": -0.26, "optB88-vdW": -0.37, "spread": "0.11 eV (31%)"}, "vibrations": "calculated", "desorption": {"log10_prefactor_per_second_at_250_C": 14.8, "log10_rate_constant_per_second": {"r²SCAN+rVV10": [11.8, 12.4, 12.8], "rev-vdW-DF2": ["at once", "at once", "at once"], "optB88-vdW": [11.7, 12.4, 12.7]}}}, "fastest_reaction_by_r²SCAN+rVV10_at_250_C": {"equation": "RuO₄ → RuO₃(Cl)* + O*, with what it took from the face in brackets, in which further bonds part too", "doubts": ["Some of these results are doubtful; see the notes after them."], "sort": "insertion of its Ru=O into the face's bond to Cl", "lengths_at_its_top_Å": {"Cl–Cu, parting": 4.56, "Ru–Cl, forming": 2.5, "O–Cu, forming": 1.93}, "bader_charge_of_the_gas's_atoms_at_its_end_e": -1.67, "barrier_eV": {"r²SCAN+rVV10": 0.79, "rev-vdW-DF2": 1.32, "optB88-vdW": 1.28, "spread": "0.53 eV (67%)"}, "vibrations": "calculated", "log10_prefactor_per_second_at_250_C": 10.3, "notes_on_the_results": {"doubts": ["One of its bonds parts where no saddle was located, so its saddle is that of another stage.", "Its saddle is very loose, or another motion's.", "Bonds other than its own changed too, and the energies include that."]}}, "other_reactions": [{"equation": "RuO₄ → RuO₃* + O*", "doubts": ["Some of these results are doubtful; see the notes after them."], "notes_on_the_results": {"doubts": ["At 250 °C its product mostly falls back.", "One of its bonds parts where no saddle was located, so its saddle is that of another stage.", "Its saddle is very loose, or another motion's.", "Its reaction energy is that of a lower form of the product, to which no way was calculated."]}}]}, "SiO₂": {"cell": "1.45 nm², 101 atoms before the gas, 1×1 k-points and 540 eV", "whole_molecule": {"held_by": "no bond or hydrogen bond, going by distances", "shortest_distances_Å": {"its Ru to the face's O": 3.24}, "bader_charge_of_the_bound_molecule_e": -0.02, "binding_energy_eV": {"r²SCAN+rVV10": -0.64, "rev-vdW-DF2": -0.49, "optB88-vdW": -0.7, "HSE06-D3(BJ)": -0.7, "ωB97M-V": -0.62, "spread": "0.21 eV (33%)"}, "vibrations": "calculated", "desorption": {"log10_prefactor_per_second_at_250_C": 15.2, "log10_rate_constant_per_second": {"r²SCAN+rVV10": [8.9, 10.1, 10.9], "rev-vdW-DF2": [10.6, 11.5, 12.1], "optB88-vdW": [8.2, 9.5, 10.4], "HSE06-D3(BJ)": [8.2, 9.6, 10.5], "ωB97M-V": [9.1, 10.3, 11.1], "spread": [2.4, 2.0, 1.7]}}}, "fastest_reaction_by_r²SCAN+rVV10_at_250_C": {"equation": "O–H* + RuO₄ → O–RuO₃(OH)*", "doubts": ["Some of these results are doubtful; see the notes after them."], "sort": "addition of the face's O–H to its oxo ligand", "lengths_at_its_top_Å": {"O–H, parting": 1.39, "H–O, forming": 1.07, "Ru–O, forming": 2.22}, "bader_charge_of_the_gas's_atoms_at_its_end_e": -0.1, "barrier_eV": {"r²SCAN+rVV10": 1.28, "rev-vdW-DF2": 1.2, "optB88-vdW": 1.24, "HSE06-D3(BJ)": 1.5, "ωB97M-V": 1.59, "spread": "0.39 eV (30%)"}, "vibrations": "calculated", "log10_prefactor_per_second_at_250_C": 11.0, "notes_on_the_results": {"doubts": ["By r²SCAN+rVV10 at 250 °C its product mostly falls back, so its rate rests on the assumed further step, and would be higher if that is quicker."]}}}}, "co_reactant_on_the_clean_surface": {"Cl-covered Cu": {"cell": "1.01 nm², 72 atoms before the gas, 4×4 k-points and 510 eV", "whole_molecule": {"held_by": "no bond or hydrogen bond, going by distances", "shortest_distances_Å": {"its H to the face's Cl": 3.23}, "bader_charge_of_the_bound_molecule_e": 0.0, "binding_energy_eV": {"r²SCAN+rVV10": -0.04, "rev-vdW-DF2": -0.05, "optB88-vdW": -0.07, "spread": "0.03 eV"}, "vibrations": "calculated", "desorption": {"log10_prefactor_per_second_at_250_C": 11.5, "log10_rate_constant_per_second": {"r²SCAN+rVV10": [12.1, 12.0, 11.9], "rev-vdW-DF2": [12.0, 11.9, 11.9], "optB88-vdW": [11.8, 11.8, 11.7], "spread": [0.3, 0.2, 0.2]}}}, "fastest_reaction_by_r²SCAN+rVV10_at_250_C": {"equation": "Cl* + H₂ → H* + HCl", "sort": "condensation of its H–H with the face's Cl", "lengths_at_its_top_Å": {"H–H, parting": 1.17, "H–Cl, forming": 1.44, "H–Cu, forming": 1.67}, "barrier_eV": {"r²SCAN+rVV10": 1.37, "rev-vdW-DF2": 1.36, "optB88-vdW": 1.43, "spread": "0.07 eV (5%)"}, "top_eV": {"r²SCAN+rVV10": 1.32, "rev-vdW-DF2": 1.31, "optB88-vdW": 1.36, "spread": "0.05 eV (4%)"}, "reaction_energy_with_the_by_product_in_the_gas_eV": {"r²SCAN+rVV10": 1.08, "rev-vdW-DF2": 0.94, "optB88-vdW": 1.01, "spread": "0.14 eV (13%)"}, "desorption_barrier_of_the_by_product_eV": {"r²SCAN+rVV10": 0.18, "rev-vdW-DF2": 0.15, "optB88-vdW": 0.2, "spread": "0.05 eV (28%)"}, "vibrations": "calculated", "log10_prefactor_per_second_at_250_C": 9.0}, "log10_rate_of_the_fastest_reaction_per_site_per_second": {"r²SCAN+rVV10": [-12.0, -9.1, -7.1], "rev-vdW-DF2": [-11.9, -8.9, -6.9], "optB88-vdW": [-12.5, -9.4, -7.3], "spread": [0.6, 0.5, 0.4]}, "other_reactions": [{"equation": "H₂ → H* + H*, on the face's metal atoms", "doubts": ["Some of these results are doubtful; see the notes after them."], "r²SCAN+rVV10": {"top_eV": 1.57, "reaction_energy_eV": 0.03}, "notes_on_the_results": {"doubts": ["Its reaction energy is that of a lower form of the product, to which no way was calculated."]}}]}}, "comparison": {"about": "These are calculated steps on ideal slabs, and no forecast of whether or where a film grows, even where the methods agree. A rule that we built on such steps called 22 of 50 published cases of selective deposition rightly (44%), where always saying “no selectivity” gets 25. What follows comes from the same states as the rates above. The precursor's uptake is how often an empty site gains it for at least a second. Where the bound molecule stays that long, every collision is assumed to count, less any that a calculated saddle before that state turns back. Otherwise it's the collisions times the chance of its likeliest reaction that leaves its central atom there. It has a range where a product can fall back or carry that atom off, or where the whole molecule, if it ignored its neighbours, would fill most sites but leaves within a second, as the further step that uses that state up takes a second or no time. Where r²SCAN+rVV10 has a by-product leave within that second, its calculated exit is the further step, and gives no range.", "log10_of_the_precursor's_uptake_on_Cl-covered Cu_over_that_on_SiO₂": {"r²SCAN+rVV10": ["0.8 to 18.6", "0.5 to 17.3", "-0.8 to 16.4"], "rev-vdW-DF2": ["-5.8 to 12.4", "-6.4 to 12.3", "-7.3 to 12.2"], "optB88-vdW": ["-5.7 to 12.7", "-6.2 to 12.5", "-7.2 to 12.3"], "spread": [6.6, 6.9, 6.5]}, "at_250_C": "By r²SCAN+rVV10, on Cl-covered Cu the precursor is taken up by reacting (RuO₄ → RuO₃(Cl)* + O*, with what it took from the face in brackets, in which further bonds part too), at about 10^-5 s⁻¹, or at about 10^0 s⁻¹ if the product of another path (RuO₄ → RuO₃* + O*), which can fall back, is used up at once. On Cl-covered Cu part of that reaction's way has no calculated top, so the rate may be too high. On Cl-covered Cu that reaction may have an easier way than the one that is given, so the rate may be too low. On SiO₂ the precursor is taken up by reacting (O–H* + RuO₄ → O–RuO₃(OH)*), at under 10^-10 s⁻¹, or at about 10^-6 s⁻¹ if that product, which can fall back, is used up at once. Its calculated uptake is left undecided between the two by all 3 methods. It's under 10^-4 s⁻¹ on both by rev-vdW-DF2 and optB88-vdW."}, "run_times": {"about": "Measured hours of all the calculations that this pair draws on, most of which other records share. A card is a GPU.", "programs": ["dft", "dft", "PET-MAD-S 1.6.0", "dft-python", "simple-dftd3 1.7"], "r²SCAN+rVV10": {"core_hours": 1044.69}, "rev-vdW-DF2": {"core_hours": 49.78}, "optB88-vdW": {"core_hours": 69.05}, "HSE06-D3(BJ)": {"core_hours": 0.04, "card_hours": 0.03}, "ωB97M-V": {"core_hours": 0.08, "card_hours": 0.05}, "searches, and other runs": {"core_hours": 344.94, "card_hours": 0.03}}}